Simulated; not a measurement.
{"formula": "Bi4CoFe3O8(AsO4)4", "space_group": "P-1", "property": "Bader charges", "method": {"name": "r²SCAN+U (U = 2.3 eV on Co and 2.5 eV on Fe), with Bader's analysis of the density", "program": "our DFT code", "known_error": "In our tests on over 100 crystals, our DFT code's and VASP's mean charges of an element differed by 0.01 e in the median, and by about 0.3 e at most, in perchlorates, where our DFT code's match a calculation with all the electrons."}, "notes": ["Sites are numbered by element in the order of the structure's list, and are given only where an element's atoms differ by 0.05 e or more.", "A Bader charge is not an oxidation state: in a salt it's usually smaller, and in an alloy it also counts how the atoms share the space.", "Our own script averages the atoms' charges, and gives any maximum of the density on a bond between two like atoms of a non-metal or metalloid to those atoms.", "Electrons between the atoms, as in an electride, count as an atom's unless the density has a maximum there.", "The values leave out spin–orbit coupling.", "The remaining notes are on the crystal's structure and ground state.", "r²SCAN+U can choose the wrong magnetic order, or give one to a crystal that really has none."], "caution": "The crystal's structure or ground state is in some doubt; see the notes after the results.", "structure": {"cell": {"a": 7.508, "b": 7.825, "c": 8.941, "alpha": 107.85, "beta": 94.51, "gamma": 108.81}, "sites": [["Bi", "2i", 0.1823, 0.0023, 0.3817], ["Bi", "2i", 0.3245, 0.4921, 0.6215], ["Co", "1a", 0, 0, 0], ["Fe", "1e", 0.5, 0.5, 0], ["Fe", "2i", 0.2409, 0.7415, 0.987], ["As", "2i", 0.1954, 0.5054, 0.2378], ["As", "2i", 0.3098, 0.013, 0.7765], ["O", "2i", 0.0303, 0.3, 0.1061], ["O", "2i", 0.0883, 0.2056, 0.5505], ["O", "2i", 0.0929, 0.0269, 0.805], ["O", "2i", 0.1639, 0.5459, 0.4269], ["O", "2i", 0.1724, 0.6854, 0.181], ["O", "2i", 0.2155, -0.0016, 0.0845], ["O", "2i", 0.2686, 0.497, 0.8718], ["O", "2i", 0.3241, 0.8082, 0.7966], ["O", "2i", 0.3641, 1.0169, 0.6009], ["O", "2i", 0.4113, 0.4933, 0.2048], ["O", "2i", 0.4182, 0.3115, 0.4356], ["O", "2i", 0.4755, 0.2075, 0.9233]], "relaxed_in": "r²SCAN+U (U = 2.3 eV on Co and 2.5 eV on Fe)", "starting_structure": "a calculated one from the Alexandria database"}, "values": {"mean_charges_e": {"Bi": 2.24, "Co": 1.73, "Fe": 1.97, "As": 2.84, "O": -1.16}, "charges_of_unlike_sites_e": {"Bi1": 2.11, "Bi2": 2.37, "O1": -1.23, "O2": -1.13, "O3": -1.18, "O4": -1.16, "O5": -1.23, "O6": -0.97, "O7": -1.09, "O8": -1.21, "O9": -1.21, "O10": -1.24, "O11": -1.08, "O12": -1.25}, "mean_basin_volumes_Å3": {"Bi": 16.2, "Co": 7.6, "Fe": 7.8, "As": 7.6, "O": 14.1}}, "ground_state": {"method": "r²SCAN+U", "program": "our DFT code", "energy_above_hull_meV_per_atom": 133, "magnetic_order": "antiferromagnetic", "kind_of_order_is_decided_in_this_method": false}, "notes_on_the_results": {"notes": ["The remaining notes are on the crystal's structure and ground state.", "The magnetic order is undecided, since the lowest states are too close to rank with confidence.", "Against the structure on which the magnetic orders were first compared, the lowest one's relaxation shifts atoms by up to 0.13 Å.", "The crystal comes out as a metal with its U, which suits insulators: a U favours moments, and an order of charges or orbitals that would open a gap can be missed."]}, "run_times": {"this_property": ["Our DFT code, r²SCAN+U single point with Bader charges (72 atoms, 144 k-points, spin-polarised): 12 min on 32 vCPUs (Intel Xeon)."]}}